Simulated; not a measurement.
{"formula": "PuCm2O6", "space_group": "P-3m1", "property": "magnetic ground state among collinear orders", "method": {"name": "r²SCAN", "program": "dft", "known_error": "On compounds of Ce, Yb and the actinides in our tests, it told rightly whether a magnet has a net moment or is an antiferromagnet in 29 of 41, and gave moments to 30 of 43 that have no magnetic order."}, "notes": ["The moments are spins alone, and a site's is that within a sphere whose radius is about 0.4 of its atom's shortest bond.", "A label such as O1 counts that element's sites, in the structure's order.", "The values with spin–orbit coupling rest on a further run, with no atom moved and the spins started along c. All the others leave it out. A small change in an actinide's spin doesn't show that the coupling matters little.", "The polarisation is averaged over about 0.1 eV.", "Nearly all the compounds of Cm from which the hull is built are copies of like elements' compounds, so a missing competing phase is likelier than usual.", "A partly filled 5f shell has several states in r²SCAN, and a calculation can end in one that is up to 0.1 eV per atom above the lowest, with another gap and another ranking of the magnetic orders.", "The moments on plutonium are the spins alone, without the orbital moment, which opposes the spin and is usually as large or larger. The real moments on plutonium, and their order, may be quite different, or they may vanish.", "r²SCAN can give a metal moments that are too large, or that the real one lacks, and can choose the wrong order."], "caution": "Some of these results are doubtful; see the notes after them.", "values": {"magnetic_order": "ferromagnetic", "kind_of_order_is_decided_in_this_method": false, "net_moment_μB_per_formula_unit": 16.0, "magnetisation_T": 1.57, "site_moments_μB": {"Pu": 2.95, "Cm": 6.12, "O1": -0.14, "O2": -0.09, "O3": -0.08}, "spin_polarisation_at_fermi_level_percent": 100, "whole_band_gap_of_the_insulating_spin_eV": 3.09, "with_spin_orbit": {"sizes_of_spin_moments_μB": {"Pu": 2.79, "Cm": 5.9}, "net_spin_moment_μB_per_formula_unit": 15.53}, "without_it_on_the_same_k_points": {"sizes_of_spin_moments_μB": {"Pu": 2.95, "Cm": 6.12}, "net_spin_moment_μB_per_formula_unit": 16.0}, "list_of_orders": [{"order": "parallel spins", "energy_meV_per_magnetic_atom": 0}, {"order": "spins opposed in none of the Cm–Pu pairs at 3.78 Å and all of the Cm–Cm pairs at 3.80 Å", "energy_meV_per_magnetic_atom": 3.8}, {"order": "spins opposed in half of the Cm–Pu pairs at 3.78 Å and half of the Cm–Cm pairs at 3.80 Å", "energy_meV_per_magnetic_atom": 18.8}, {"order": "Cm opposed to Pu (spins opposed in all of the Cm–Pu pairs at 3.78 Å and none of the Cm–Cm pairs at 3.80 Å)", "energy_meV_per_magnetic_atom": 33}]}, "structure": {"cell": {"a": 3.871, "c": 9.165}, "sites": [["Pu", "1a", 0, 0, 0], ["Cm", "2d", "1/3", "2/3", 0.3325], ["O", "2c", 0, 0, 0.2299], ["O", "2d", "1/3", "2/3", 0.0694], ["O", "2d", "1/3", "2/3", 0.5888]], "relaxed_in": "r²SCAN", "starting_structure": "a guess, made by putting other elements into another crystal's structure, with its cell estimated from like compounds, by learned potentials and a fit to DFT's volumes"}, "ground_state": {"method": "r²SCAN", "program": "dft", "energy_above_hull_meV_per_atom": 0}, "notes_on_the_results": {"notes": ["By their coarse meshes of k-points, the list's energies can be several meV off.", "One compound that might be among its lowest competing phases, Pu₉CmO₂₀ (structure by analogy, space group P-1, with 30 atoms in its primitive cell), went uncalculated, so the energy above the hull may be too low.", "The magnetic order is undecided, since the lowest states are too close to rank with confidence. One of them has opposed spins and no net moment, and the values are for another.", "This is the lowest state found from ten collinear starts. The list's distances and energies, per Pu or Cm atom, are from rougher runs with fewer k-points, on the structure relaxed from parallel spins. With the two compared states relaxed and with the full k-points, the best other state lies 2.9 meV per Pu or Cm atom higher. The list leaves out further states, from +19.6 up.", "It is a half-metal, with its gap in the minority spin. r²SCAN puts the filled 5f levels of plutonium too high and the empty ones too low, which can close a gap, and then makes its magnetic order and spin polarisation unreliable. Such salts are usually insulators, so the real crystal may well have a gap."]}}